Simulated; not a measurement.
{"formula": "Mg2Si2AsP3", "space_group": "C2", "property": "point defect", "of": {"defect": "Li on Mg's site"}, "method": {"name": "HSE06 supercell at one k-point, with the atoms held where r²SCAN left them after a search in PBEsol, and corrected for its size", "program": "VASP 6.6.1, with our DFT code for the band gap and the permittivities, and pydefect 0.10.1 for the correction", "known_error": "Only two deep acceptors' levels were checked, which were 0.06 and 0.13 eV deeper than measured."}, "notes": ["Charges from +1 to −1 were calculated, in a supercell of 48 atoms whose images lie 10.5 Å apart. There, at one mean-value k-point, away from Γ, VASP relaxed eight defect structures with PBEsol, and then, with r²SCAN, the best at each charge that the defect held. A relaxation stops, often at its first step in the second functional, once it is predicted to gain under 4 meV more in the first or 8 meV in the second, and that gain is counted. One that runs out of steps may have up to 50 meV left. The size correction (after Kumagai and Oba) uses a static permittivity of 10.2 to 10.6 by axis.", "Only the nearest neighbours are listed, so longer bonds may be left out.", "The remaining notes are on the crystal's structure and ground state.", "The gap in r²SCAN is typically 20 to 30% too narrow, by our tests."], "caution": "Some of these results are doubtful; see the notes after them.", "structure": {"cell": {"a": 11.771, "b": 5.752, "c": 5.788, "beta": 118.86}, "sites": [["Mg", "4c", 0.129, 0, 0.8723], ["Si", "4c", 0.127, 0.512, 0.3821], ["As", "2a", 0, 0.2937, 0], ["P", "2b", 0, 0.7171, 0.5], ["P", "4c", 0.2502, 0.2594, 0.7063]], "relaxed_in": "r²SCAN", "starting_structure": "a calculated one from the Open Quantum Materials Database"}, "values": {"host_band_gap_eV": 1.93, "stable_charges": [0, -1], "transition_levels": [{"charges": "0/-1", "above_valence_band_eV": null, "below_conduction_band_eV": null}]}, "ground_state": {"method": "r²SCAN", "program": "our DFT code", "energy_above_hull_meV_per_atom": 3, "magnetic_order": "none"}, "notes_on_the_results": {"notes": ["VASP then ran HSE06 on two of the defect's structures and on the perfect cell, with the atoms held. Those are the states that were stable in r²SCAN or might become so, and the hybrid hasn't tested any other charge. The valence-band top is the perfect cell's highest level, moved by r²SCAN's step from its k-point to the true top, and the gap of 1.9 eV is HSE06's by our DFT code.", "A carrier is widely spread in the hybrid. In so small a cell its exchange with itself and the size correction then make its level too deep, so that isn't settled. In our tests such acceptors came out 0.15 to 0.35 eV deeper than measured.", "As the Fermi level rises through the gap, the defect's charge goes from 0 to −1. (0/−1) isn't settled, and came out 0.33 eV above the valence-band top and 1.60 eV below the conduction-band bottom. No positive state was found to be stable in the gap.", "Counting from the valence-band top, the study from r²SCAN's energies, in the same gap, has (0/−1) at 0.16 eV.", "At a charge of −1, it has 3 P at 2.47 Å and 1 As at 2.52 Å, where Mg had 3 P at 2.55 Å and 1 As at 2.61 Å. At a charge of 0, with one unpaired electron and 57% of the atoms' spin on one As and two P, it has 3 P at 2.48 to 2.53 Å and 1 As at 2.59 Å, where Mg had 3 P at 2.55 Å and 1 As at 2.61 Å.", "At a charge of 0 a carrier has a wide orbital, which in so small a cell gains up to 0.13 eV too much by exchange with itself, so it may be bound that much less."]}, "run_times": {"this_property": ["Our DFT code, r²SCAN single point (8 atoms, 60 k-points): 11 s on 4 vCPUs (AMD EPYC).", "Our DFT code, HSE06 single point with band energies (8 atoms, 60 k-points, bands at 4 k-points): 62 s on 16 vCPUs (AMD EPYC).", "Our DFT code, r²SCAN single point with band energies (8 atoms, 5×5×5 k-mesh, bands at 4 k-points): 10 s on 4 vCPUs (AMD EPYC).", "Our DFT code, r²SCAN DFPT Γ-point phonons, permittivity and Born charges with their ground state (8 atoms, 96 k-points, further k-points of its own for the field's response): 38 s on 16 vCPUs (AMD EPYC).", "pydefect, finite-size charge corrections, 8 runs: 2 to 3 s each on 4 vCPUs (AMD EPYC), summing to 22 s.", "Its runs, timed or not, include those on the perfect crystal, and the semilocal search for the defect's structures."]}}